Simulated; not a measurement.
{"formula": "Zr2NiPd", "space_group": "Amm2", "property": "Bader charges", "method": {"name": "r²SCAN, with Bader's analysis of the density", "program": "our DFT code", "known_error": "In our tests on over 100 crystals, our DFT code's and VASP's mean charges of an element differed by 0.01 e in the median, and by about 0.3 e at most, in perchlorates, where our DFT code's match a calculation with all the electrons."}, "notes": ["A Bader charge is not an oxidation state: in a salt it's usually smaller, and in an alloy it also counts how the atoms share the space.", "Our own script averages the atoms' charges, and gives any maximum of the density on a bond between two like atoms of a non-metal or metalloid to those atoms.", "Electrons between the atoms, as in an electride, count as an atom's unless the density has a maximum there."], "structure": {"cell": {"a": 4.178, "b": 3.347, "c": 10.22}, "sites": [["Zr", "2a", 0, 0, 0], ["Zr", "2b", 0.5, 0, 0.2816], ["Ni", "2a", 0, 0, 0.7332], ["Pd", "2b", 0.5, 0, 0.5594]], "relaxed_in": "r²SCAN", "starting_structure": "a calculated one from the Open Quantum Materials Database"}, "values": {"mean_charges_e": {"Zr": 1.54, "Ni": -1.38, "Pd": -1.7}, "mean_basin_volumes_Å3": {"Zr": 14.7, "Ni": 19.4, "Pd": 22.7}}, "ground_state": {"method": "r²SCAN", "program": "our DFT code", "energy_above_hull_meV_per_atom": 28, "magnetic_order": "none"}, "run_times": {"this_property": ["Our DFT code, r²SCAN single point with Bader charges (4 atoms, 3,000 k-points): 51 s on 4 vCPUs (AMD EPYC)."]}}